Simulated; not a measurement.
{"formula": "TiPd9Te2", "space_group": "P4/mmm", "property": "Bader charges", "method": {"name": "r²SCAN, with Bader's analysis of the density", "program": "our DFT code", "known_error": "In our tests on over 100 crystals, our DFT code's and VASP's mean charges of an element differed by 0.01 e in the median, and by about 0.3 e at most, in perchlorates, where our DFT code's match a calculation with all the electrons."}, "notes": ["Sites are numbered by element in the order of the structure's list, and are given only where an element's atoms differ by 0.05 e or more.", "A Bader charge is not an oxidation state: in a salt it's usually smaller, and in an alloy it also counts how the atoms share the space.", "Our own script averages the atoms' charges, and gives any maximum of the density on a bond between two like atoms of a non-metal or metalloid to those atoms.", "Electrons between the atoms, as in an electride, count as an atom's unless the density has a maximum there.", "The values leave out spin–orbit coupling."], "structure": {"cell": {"a": 3.969, "c": 12.355}, "sites": [["Ti", "1a", 0, 0, 0], ["Pd", "1c", 0.5, 0.5, 0], ["Pd", "2e", 0, 0.5, 0.5], ["Pd", "2h", 0.5, 0.5, 0.3178], ["Pd", "4i", 0, 0.5, 0.15], ["Te", "2g", 0, 0, 0.3372]], "relaxed_in": "r²SCAN", "starting_structure": "a calculated one from the Alexandria database"}, "values": {"mean_charges_e": {"Ti": 1.62, "Pd": -0.23, "Te": 0.24}, "charges_of_unlike_sites_e": {"Pd1": -0.4, "Pd2": -0.11, "Pd3": -0.12, "Pd4": -0.31}, "mean_basin_volumes_Å3": {"Ti": 9.5, "Pd": 16.2, "Te": 19.8}}, "ground_state": {"method": "r²SCAN", "program": "our DFT code", "energy_above_hull_meV_per_atom": 84, "magnetic_order": "none"}, "run_times": {"this_property": ["Our DFT code, r²SCAN single point with Bader charges (12 atoms, 486 k-points): 52 s on 4 vCPUs (Intel Xeon)."]}}